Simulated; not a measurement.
{"formula": "SrAuAl4", "space_group": "Cmcm", "property": "orbital make-up of the electronic states", "method": {"name": "r²SCAN, with Löwdin's projections of the states", "program": "our DFT code", "known_error": "In our tests on 61 crystals, our DFT code and VASP agreed within 0.05 eV on a centre and 1 point on a share nine times in ten, but another choice of orbitals often changes a share by 10 to 60% of itself, and typically moves a centre by 0.1 eV, or by 0.3 for an early metal's d and 0.7 for a metal's p."}, "notes": ["Our DFT code projects the states on free atoms' orbitals, made orthogonal by Löwdin's method, and our own script averages over energy, so counts and shares are approximate.", "A shell's centre is the mean energy of the middle 80% of its filled states, over all its element's atoms, and its marks are the means around their 10% and 90% points. Its count includes its share of the bonds, so a formally empty shell has one too.", "Energies are from the Fermi level, and states are counted down to −12 eV, or −17 for Al 3p. A shell may have gaps between its marks, so its centre is a mean and needn't be a level. Weight in a distant band can pull a mark far out, and the centre too.", "Densities of states are of both spins, and are converged to about 5%, except beside narrow peaks and in dips. Those at the Fermi level are averaged over about 0.1 eV, so beside a steep edge they take in its tail.", "The rest of the states lies in shells that aren't named, such as most elements' outer s, or in no orbital, as between the atoms. Most metals' empty p shells aren't projected on, so their neighbours' counts and shares take in part of that weight.", "The empty d shell of Sr is projected on for the shares, and not for the counts.", "The d shell of Sr is wide enough to take in part of the neighbours' states, so its weight at the Fermi level can be too high.", "These states are calculated without spin–orbit coupling, which would split Au 5d."], "values": {"filled_shells": {"Au 5d": {"electrons_per_atom": 9.5, "centre_eV": -6.33, "lower_mark_eV": -7.2, "upper_mark_eV": -4.8}, "Al 3p": {"electrons_per_atom": 2.3, "centre_eV": -3.24, "lower_mark_eV": -7.5, "upper_mark_eV": -0.8}}, "states_at_the_fermi_level_per_eV_per_atom": 0.27, "mean_states_per_eV_per_atom_in_ranges_from_the_fermi_level": {"−1.5 to 0 eV": 0.35, "−0.3 to 0 eV": 0.27, "0 to 0.3 eV": 0.23, "0 to 1.5 eV": 0.32}, "shares_at_the_fermi_level_percent": {"Al 3p": 55, "Sr 4d": 20, "Au 5d": 3, "the rest": 21}, "states_at_the_fermi_level_per_eV_per_atom_of_its_element": {"Sr 4d": 0.33, "Au 5d": 0.053, "Al 3p": 0.22}}, "structure": {"cell": {"a": 4.337, "b": 16.07, "c": 6.975}, "sites": [["Sr", "4c", 0, 0.3793, 0.25], ["Au", "4c", 0, 0.7245, 0.25], ["Al", "4a", 0, 0, 0], ["Al", "4c", 0, 0.5682, 0.25], ["Al", "8f", 0, 0.1806, 0.0557]], "relaxed_in": "r²SCAN", "starting_structure": "a calculated one from the Alexandria database"}, "ground_state": {"method": "r²SCAN", "program": "our DFT code", "energy_above_hull_meV_per_atom": 99, "magnetic_order": "none"}, "notes_on_the_results": {"notes": ["Within 1.5 eV of the Fermi level the density of states, per eV and atom and averaged over about 0.1 eV, is highest (0.53) at the lower end of that range. Within 1.5 eV of the Fermi level it is lowest (0.22) at +0.25 eV."]}, "run_times": {"this_property": ["Our DFT code, r²SCAN single point with density of states, 2 runs (12 atoms, 405 k-points, 2,560-point k-mesh for the density of states): 34 to 40 s each on 16 vCPUs (AMD EPYC).", "Of these, the runs added for the analysis of the shells (methods run: r²SCAN) used 11 vCPU-minutes.", "Of these, the runs added for the analysis of the Fermi level (methods run: r²SCAN) used 9.1 vCPU-minutes.", "A calculation may also rest on runs that weren't added for it."]}}